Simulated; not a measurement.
{"formula": "PdAu2Sn4", "space_group": "C2/m", "property": "plasma frequency and Fermi velocity", "method": {"name": "r²SCAN", "program": "The DFT code and BoltzTraP2 26.3.1", "known_error": "In our tests on 28 metals, its plasma frequencies missed the measured ones by 13% in the median and were mostly too high, most of all in the magnets Fe and FeSn, at 1.7 and 2.6 times the measured."}, "notes": ["BoltzTraP2 interpolated the bands from 2684 irreducible k-points. The sums over the Fermi surface are at 300 K, without spin–orbit coupling. The plasma frequency is Drude's, unscreened. All electrons are taken to have one mean free path λ, which isn't calculated. Correlations that make electrons heavier are left out."], "values": {"plasma_frequency_eV": 6.13, "rms_fermi_velocity_1e5_m_per_s": 9.86, "resistivity_times_mean_free_path_1e-16_ohm_m2": 13.7, "lowest_plasma_frequency_eV": 4.74, "highest_plasma_frequency_eV": 7.24, "resistivity_times_mean_free_path_along_best_axis_1e-16_ohm_m2": 10.5, "resistivity_times_mean_free_path_along_worst_axis_1e-16_ohm_m2": 22.0}, "structure": {"cell": {"a": 12.945, "b": 4.21, "c": 6.879, "beta": 120.64}, "sites": [["Pd", "2a", 0, 0, 0], ["Au", "4i", 0.259, 0, 0.2744], ["Sn", "4i", 0.1046, 0, 0.4587], ["Sn", "4i", 0.3765, 0, 0.0349]], "relaxed_in": "r²SCAN", "starting_structure": "a calculated one from the Alexandria database"}, "ground_state": {"method": "r²SCAN", "program": "dft", "energy_above_hull_meV_per_atom": 0, "magnetic_order": "none"}, "notes_on_the_results": {"notes": ["The plasma frequency is 7.24 eV along b, 6.15 at 15° from c and 4.74 at 15° from the normal to the bc plane, with a root mean square of 6.13. On their own k-mesh, these sums have 0.34 states per eV and atom at the Fermi level.", "The resistivity times λ is 10.5 × 10⁻¹⁶ Ω m² along b, 12.8 at 13° from c and 22.0 at 13° from the normal to the bc plane, with a harmonic mean of 13.7."]}, "run_times": {"this_property": ["r²SCAN single point with band energies, 8 runs (7 atoms, 288 k-points): from 12 s (bands at 144 k-points) to 28 s (bands at 1,342 k-points) on 16 vCPUs (AMD EPYC), summing to 2.5 min.", "BoltzTraP2, band interpolation and Boltzmann transport, 4 runs (7 atoms, 5 bands): from 12 s (352 irreducible k-points) to 51 s (2,684 irreducible k-points) on 4 vCPUs (AMD EPYC), summing to 90 s.", "Together these used 46 vCPU-minutes."]}}